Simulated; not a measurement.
{"formula": "CaY5Sb6", "space_group": "C2/m", "property": "Mössbauer parameters", "of": {"nucleus": "121Sb"}, "method": {"name": "r²SCAN+rVV10", "program": "dft", "known_error": "In our tests its isomer shifts missed 16 measured ones by 0.5 mm/s on average, and its quadrupole couplings missed 83 measured ones of various elements, three of them Sb's, by 10% in the median."}, "notes": ["The parameters are for atoms at rest. Velocities are for the γ ray of 37.13 keV. The coupling is eQVzz, for the ground level's tabulated quadrupole moment Q of −543 mb (Stone, IAEA, INDC(NDS)-0833, 2021). A site's number counts its element's sites in the structure's order.", "The isomer shift is against InSb, from the density at the nucleus by a straight line that is fitted to the measured shifts of 16 sites. In our tests that line put InSb itself at +0.47 mm/s, and not at zero. How well it ranks similar crystals hasn't been tested.", "Spin–orbit coupling is left out, which can move the gradients at and beside Sb. In our tests it moved some heavy elements' by next to nothing, and Bi's in Bi₂Se₃ by over half."], "caution": "Some of these results are doubtful; see the notes after them.", "values": {"sites": {"Sb1": {"isomer_shift_mm_per_s": 1.25, "quadrupole_coupling_mm_per_s": 0.59, "Vzz_1e21_V_per_m2": -1.34, "asymmetry": 0.65, "Vzz_axis": "along its bonds to Ca and Y"}, "Sb2": {"isomer_shift_mm_per_s": 1.25, "quadrupole_coupling_mm_per_s": 0.46, "Vzz_1e21_V_per_m2": -1.04, "asymmetry": 0.4, "Vzz_axis": "along its bonds to Ca and Y"}}, "mean_isomer_shift_mm_per_s": 1.25}, "structure": {"cell": {"a": 7.605, "b": 13.166, "c": 7.602, "beta": 109.42}, "sites": [["Ca", "2a", 0, 0, 0], ["Y", "2d", 0, 0.5, 0.5], ["Y", "4g", 0, 0.3327, 0], ["Y", "4h", 0, 0.165, 0.5], ["Sb", "4i", 0.2542, 0, 0.7483], ["Sb", "8j", 0.2466, 0.331, 0.7474]], "relaxed_in": "r²SCAN+rVV10", "starting_structure": "a calculated one from the Alexandria database"}, "ground_state": {"method": "r²SCAN+rVV10", "program": "dft", "energy_above_hull_meV_per_atom": 22, "magnetic_order": "none"}, "notes_on_the_results": {"notes": ["At Sb1, a coarser mesh of k-points changes the quadrupole coupling by 0.06 mm/s.", "At Sb2, a coarser mesh of k-points changes the quadrupole coupling by 0.07 mm/s.", "By Löwdin's projections, Sb1's valence shell holds 1.55 s and 4.01 p electrons, of which the p orbital along the axis of Vzz holds 1.35 electrons, and the two across it 1.33 each on average; Sb2's valence shell holds 1.55 s and 4.01 p electrons, of which the p orbital along the axis of Vzz holds 1.35 electrons, and the two across it 1.33 each on average. These counts move charge from anions to cations, so they compare only between sites with like neighbours, and to about 0.03 electron. In our tests an imbalance of under 0.2 electron followed the gradient poorly. In a few test crystals an s electron was worth about −19 mm/s of shift, and a p electron +1."]}, "run_times": {"this_property": ["r²SCAN+rVV10 single point with electric field gradients, 2 runs (12 atoms): 21 s (294 k-points) and 28 s (576 k-points) on 16 vCPUs (AMD EPYC).", "r²SCAN+rVV10 single point (12 atoms, 294 k-points): 22 s on 16 vCPUs (AMD EPYC).", "Together these used 19 vCPU-minutes."]}}